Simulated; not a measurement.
{"formula": "FePS3", "space_group": "C2/m", "property": "the band gap as a Kohn–Sham gap plus an explicit derivative discontinuity", "method": {"name": "the GLLB-SC potential, starting from the crystal as relaxed in r²SCAN+rVV10", "program": "GPAW 26.7.0", "in_general": "Kuisma and colleagues' potential (2010) models exact exchange, and jumps when an electron is added. It runs self-consistently on the ground state's structure, in any antiferromagnetic order, without spin–orbit coupling. Against measured gaps (Tran and Blaha's list, 2017), at measured cells, ours err by 0.35 eV without bias for 29 common s–p semiconductors. They average 0.8 eV too high for 19 wide-gap insulators, and 0.9 too low for four copper(I) compounds. GPAW gives the levels and the discontinuity, and our own scripts find the band edges. Any check in JDFTx uses pseudopotentials from an atomic solver of our own, since it can't read GPAW's files."}, "values": {"band_gap_in_GLLB-SC_in_eV": null, "excess_of_the_least_direct_gap_over_the_band_gap_in_GLLB-SC_in_eV": null}, "structure": {"cell": {"a": 5.864, "b": 10.304, "c": 6.692, "beta": 107.13}, "sites": [["Fe", "4g", 0, 0.1762, 0], ["P", "4i", 0.4473, 0, 0.8291], ["S", "4i", 0.2381, 0, 0.2394], ["S", "8j", 0.2467, 0.3336, 0.2481]], "relaxed_in": "r²SCAN+rVV10", "starting_structure": "a measured one from the Crystallography Open Database"}, "notes_on_the_results": {"notes": ["Band gap in GLLB-SC, by GPAW, on the structure and in the magnetic order that r²SCAN+rVV10 gave: not settled, since the electrons did not reach self-consistency."]}, "run_times": {"this_calculation": ["GPAW, GLLB-SC ground state and band-edge search, with its SCF unconverged (20 atoms, 48 k-points, spin-polarised): 51 min on 16 vCPUs (Intel Xeon)."]}}